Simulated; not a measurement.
{"formula": "AgVO3", "space_group": "Cm", "property": "surface energy and band edges", "of": {"face": "(4 0 -1)", "terminations": ["O, with AgO at 0.63 Å beneath it as cut", "Ag, with O at 0.11 Å and Ag at 0.72 Å beneath it as cut"]}, "method": {"name": "r²SCAN on a slab", "program": "dft"}, "notes": ["The slab's two sides differ, so its energy and stress are their means, and any pair of numbers is in the order of the terminations.", "The slab is bare and stoichiometric. A learned potential (PET-OMat) chose its cut.", "The remaining notes are on the crystal's structure and ground state.", "r²SCAN puts Cu's and Ag's filled d levels too high, so such a compound's gap is typically 0.8 to 1.5 eV too narrow, and can close."], "caution": "Some of these results are doubtful; see the notes after them.", "values": {"mean_surface_energy_J_per_m2": null, "ionisation_energy_eV": null, "electron_affinity_eV": null}, "structure": {"cell": {"a": 18.106, "b": 3.553, "c": 8.012, "beta": 104.64}, "sites": [["Ag", "2a", 0, 0, 0], ["Ag", "2a", 0.0988, 0, 0.7311], ["Ag", "2a", 0.2973, 0, 0.9079], ["Ag", "2a", 0.5508, 0, 0.3697], ["V", "2a", 0.2294, 0, 0.4303], ["V", "2a", 0.4205, 0, 0.6383], ["V", "2a", 0.6772, 0, 0.0944], ["V", "2a", 0.8719, 0, 0.3021], ["O", "2a", 0.1428, 0, 0.4645], ["O", "2a", 0.2005, 0, 0.1529], ["O", "2a", 0.2894, 0, 0.6247], ["O", "2a", 0.3601, 0, 0.3651], ["O", "2a", 0.4279, 0, 0.8517], ["O", "2a", 0.5129, 0, 0.6302], ["O", "2a", 0.5852, 0, 0.104], ["O", "2a", 0.6712, 0, 0.8814], ["O", "2a", 0.7389, 0, 0.3607], ["O", "2a", 0.8126, 0, 0.1024], ["O", "2a", 0.8989, 0, 0.575], ["O", "2a", 0.9587, 0, 0.27]], "relaxed_in": "r²SCAN", "starting_structure": "a calculated one from the Materials Project", "slab": {"atoms": 100, "thickness_A": 21.5, "surface_cell": {"a": 3.55, "b": 16.39, "gamma": 83.8}}}, "ground_state": {"method": "r²SCAN", "program": "dft", "energy_above_hull_meV_per_atom": 0, "magnetic_order": "none"}, "notes_on_the_results": {"notes": ["As cut, the slab has an electric field inside, from a polar cut or from charge that passes between its sides, and it wasn't relaxed. Another termination of this face needn't have one. Such a field tilts a slab's levels, and makes its energy depend on its thickness. So its figures are unreliable, and none is given as a value.", "The cut breaks 10.4 Ag–O (2.36 to 2.52 Å) and 6.9 V–O (2.35 to 2.57 Å) bonds per nm², besides 5.2 Ag–O (2.86 to 2.94 Å) contacts, for the two new faces together."], "on_the_method": {"known_error": "None applies, since it gives no value."}}, "run_times": {"this_property": ["The learned potential PET-OMat, first guess at the structure, which DFT may not use (20 atoms): 10 s on 4 vCPUs (Intel Xeon).", "The learned potential PET-OMat, screening and relaxations of candidate slabs, 5 runs: from 2.5 min (at most 128 atoms, 1 face) to 21 min (at most 128 atoms, 16 faces) on 16 vCPUs (AMD EPYC), summing to 36 min.", "r²SCAN single point, 24 runs: from 14 s (20 atoms, 84 k-points) to 7.7 min (100 atoms, 64 k-points, cell with vacuum) on 16 vCPUs (AMD EPYC), summing to 45 min.", "r²SCAN single point, 3 runs (20 atoms): from 25 s (54 k-points) to 34 s (72 k-points) on 4 vCPUs (AMD EPYC), summing to 87 s.", "r²SCAN relaxation in a fixed cell, 6 runs (cell with vacuum): from 58 s (120 atoms, 2 k-points, 8 steps) to 2.4 min (120 atoms, 7 k-points, 7 steps) on 16 vCPUs (AMD EPYC), summing to 9.4 min.", "r²SCAN single point with band energies, 3 runs (cell with vacuum): from 3.8 min (120 atoms, 9 k-points, bands at 20 k-points) to 9.4 min (180 atoms, 6 k-points, bands at 17 k-points) on 16 vCPUs (AMD EPYC), summing to 18 min.", "r²SCAN single point with band energies, 2 runs (20 atoms, bands at 1 k-point): 16 s (36 k-points) and 21 s (60 k-points) on 4 vCPUs (AMD EPYC).", "HSE06 single point with band energies (20 atoms, 60 k-points, bands at 4 k-points): 39 s on 16 vCPUs (AMD EPYC).", "HSE06 single point, 3 runs (cell with vacuum): from 2.5 min (80 atoms, 4 k-points) to 4.2 min (80 atoms, 5 k-points) on 16 vCPUs (AMD EPYC), summing to 10 min.", "Together these used 32 vCPU-hours.", "These runs were for 6 cuts of its faces together."]}}